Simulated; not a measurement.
{"formula": "LiSr2NH2", "space_group": "Pnma", "property": "Seebeck coefficient against doping and temperature", "of": {"carriers": "electrons"}, "method": {"name": "Boltzmann equation at a constant relaxation time, on HSE06's bands with spin–orbit coupling, as our own script fitted them to its levels and r²SCAN's", "program": "The DFT code and BoltzTraP2 26.3.1", "known_error": "In our only tests with gaps over 1 eV in r²SCAN, on three oxides and TiCoSb, whose gaps reach 2.2 eV, it fell short of all 14 measured coefficients, typically by a third. Our checks add no k-points between the lines that a note describes, so a value can occasionally be off by several times what they show, above all where many bands cross near an edge, as in a supercell."}, "notes": ["Each mass is that of one parabolic band with as many electrons and the same conductivity or Seebeck coefficient.", "While one sign of carrier conducts, the coefficient depends on how the relaxation time changes with energy, and not on its length. The second set of values has scattering in proportion to the density of states, which in doped crystals missed measurements by more, nearly always falling short, and sometimes had the wrong sign.", "Doping only moves the Fermi level in the static crystal's bands, which is crude at 10²¹ per cm³. Phonon drag and polarons are left out, and whether the crystal can be so doped or so heated isn't calculated.", "The remaining notes are on the crystal's structure and ground state.", "The gap in r²SCAN is typically 20 to 30% too narrow, by our tests."], "caution": "Some of these results are doubtful; see the notes after them.", "structure": {"cell": {"a": 7.23, "b": 3.797, "c": 14.646}, "sites": [["Li", "4c", 0.1199, 0.25, 0.2264], ["Sr", "4c", 0.1181, 0.25, 0.916], ["Sr", "4c", 0.1403, 0.25, 0.6043], ["N", "4c", 0.1278, 0.25, 0.0951], ["H", "4c", 0.1149, 0.25, 0.4308], ["H", "4c", 0.3575, 0.25, 0.7722]], "relaxed_in": "r²SCAN", "starting_structure": "a calculated one from the Materials Project"}, "values": {"net_doping_per_cm3": [1e+18, 1e+19, 1e+20, 1e+21], "seebeck_coefficient_microvolt_per_K": {"300 K": [-636, -438, -243, -83], "600 K": [-726, -527, -331, -154], "900 K": [-776, -578, -380, -191]}, "seebeck_coefficient_with_scattering_by_density_of_states_microvolt_per_K": {"300 K": [-603, -405, -216, -41], "600 K": [-678, -480, -283, -97], "900 K": [-725, -526, -329, -142]}, "seebeck_coefficient_by_axis_microvolt_per_K": {"a": {"300 K": [-636, -438, -242, -75], "600 K": [-716, -518, -321, -140], "900 K": [-763, -565, -367, -177]}, "b": {"300 K": [-641, -443, -249, -106], "600 K": [-752, -554, -358, -182], "900 K": [-805, -606, -409, -216]}, "c": {"300 K": [null, null, null, null], "600 K": [null, null, null, null], "900 K": [null, null, null, null]}}, "conductivity_over_relaxation_time_1e18_per_ohm_m_s": {"300 K": [0.015, 0.14, 1.4, 13], "600 K": [0.014, 0.14, 1.4, 13], "900 K": [0.013, 0.13, 1.3, 12]}, "conductivity_over_relaxation_time_by_axis_1e18_per_ohm_m_s": {"a": {"300 K": [0.034, 0.34, 3.4, 31], "600 K": [0.031, 0.31, 3.1, 28], "900 K": [0.027, 0.27, 2.7, 25]}, "b": {"300 K": [0.009, 0.09, 0.89, 9.2], "600 K": [0.0096, 0.096, 0.96, 10], "900 K": [0.01, 0.1, 1.0, 11]}, "c": {"300 K": [null, null, null, null], "600 K": [null, null, null, null], "900 K": [null, null, null, null]}}, "fermi_level_above_the_conduction_band_bottom_eV": {"300 K": [-0.13, -0.07, 0.0, 0.11], "600 K": [-0.31, -0.19, -0.07, 0.09], "900 K": [-0.51, -0.34, -0.15, 0.05]}, "conductivity_mass_in_electron_masses": {"300 K": [1.9, 1.9, 2.0, 2.1], "600 K": [2.1, 2.1, 2.1, 2.2], "900 K": [2.2, 2.2, 2.2, 2.3]}, "seebeck_mass_in_electron_masses": {"300 K": [3.0, 3.0, 3.0, 2.9], "600 K": [3.0, 3.0, 3.0, 3.2], "900 K": [3.0, 3.0, 3.0, 3.0]}, "highest_power_factor_over_relaxation_time_1e10_W_per_m_K2_s": {"300 K": 10, "600 K": 31, "900 K": 45}, "doping_at_that_power_factor_per_cm3": {"300 K": 3e+20, "600 K": 1e+21, "900 K": 1e+21}, "seebeck_coefficient_at_that_power_factor_microvolt_per_K": {"300 K": -157, "600 K": -154, "900 K": -191}, "gap_of_these_bands_eV": 2.37}, "ground_state": {"method": "r²SCAN", "program": "dft", "energy_above_hull_meV_per_atom": 46, "magnetic_order": "none"}, "notes_on_the_results": {"notes": ["The bands are r²SCAN's, corrected by a fit to HSE06's own levels at 38 k-points. Near the edges the fit misses a point that is left out of it by about 5 meV, on average.", "The bands have a gap of 2.37 eV, against a gap of 1.80 eV in r²SCAN with spin–orbit coupling.", "The sums count the calculated bands' states within 1.2 eV of the band edges, with BoltzTraP2's limit on the Fermi function's argument (fd._FD_XMAX) set to 60. For the second set, our script finds the mean squared velocity at each energy in bins of 0.005 meV, on up to eight randomly shifted k-meshes.", "BoltzTraP2 interpolated the bands from 459 k-points that symmetry leaves distinct, and misses further points near the edges by about 2 meV. The crystal's lattice planes lie up to 14.6 Å apart, so each k-point near a band edge was put on a line of 16 across the zone, at right angles to those planes. As a check, the sums were repeated with lines of half as many, and with a Fourier series that is smoother from one line to the next, each time with other random shifts. That changes the given tables of Seebeck coefficients and conductivities by 3% or less, with a coefficient's size taken as at least 86 μV/K and at most 500. Any that it changes by over 5%, or doesn't give, is null, as is an axis's coefficient wherever its conductivity is. So is any mass or power factor that rests on one, or itself changes by over 10%, or whose best doping isn't settled. The values along an axis are null wherever it conducts under 2% as well as the best, since the fit's errors of a few meV can exceed the bands' own dispersion along it.", "The values without an axis are for grains of all orientations side by side. It can conduct under 5% as well along c as it does at best, so the coefficient there is of little use.", "The highest power factor is sought among the dopings of 10¹⁷ to 10²¹ per cm³ that give the coefficient the carriers' own sign, and leave the Fermi level within 0.5 eV of the gap. At 600 and 900 K it is still rising at one of those limits."]}, "run_times": {"this_property": ["r²SCAN+SOC single point with band energies, 6 runs (24 atoms, 24 k-points): from 8 s (bands at 8 k-points) to 37 s (bands at 114 k-points) on 16 vCPUs (AMD EPYC), summing to 89 s.", "Gaussian-process model of a hybrid's correction to the bands, 3 runs: 1 to 2 s each on 4 vCPUs (AMD EPYC), summing to 4 s.", "HSE06+SOC single point with band energies, 3 runs (24 atoms, 18 k-points, light settings): from 77 s to 3.0 min (both of those: bands at 9 k-points) on 32 vCPUs (Intel Xeon), summing to 5.6 min.", "r²SCAN+SOC single point with band energies, 4 runs (24 atoms, 24 k-points): from 49 s to 2.1 min (both of those: bands at 90 k-points) on 16 vCPUs (Intel Xeon), summing to 6.0 min.", "BoltzTraP2, band interpolation and Boltzmann transport, 3 runs (24 atoms, 16 bands): from 34 s (252 irreducible k-points) to 49 s (459 irreducible k-points) on 4 vCPUs (AMD EPYC), summing to 2.2 min.", "Together these used 5.1 vCPU-hours."]}}